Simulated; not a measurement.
{"formula": "SrBi4S7", "space_group": "Cm", "property": "large polarons", "method": {"name": "r²SCAN+rVV10, by Fröhlich's model and Feynman's solution of it, from the band masses, the Born charges and the vibrations at Γ, with the response to a field in r²SCAN", "program": "dft", "known_error": "In our tests on six simple semiconductors and halides, the electrons' coupling lay within 20% of the value that follows from measurements in five (listed by Devreese, arXiv:cond-mat/0004497) and was half of it in CuCl (whose measured phonon we took from memory), and holes, edges of d or f bands and compounds of Pb, Bi or Po weren't tested."}, "notes": ["Spin–orbit coupling is left out. Where an edge is made of the levels of Bi, other than s levels, it can change that carrier's mass severalfold, and the other values change with the mass.", "Masses are in electron masses, at the polar phonons' energy from each band edge, and α is the Fröhlich coupling. The model leaves out short-range forces, which can trap a carrier whatever its α.", "Here k is in the reciprocal vectors of the cell that is given.", "The remaining notes are on the crystal's structure and ground state.", "Without spin–orbit coupling, the gap in r²SCAN+rVV10 of a compound of Pb, Bi or Po can be far wider than the real one, as it is in PbTe and Bi₂Te₃.", "With spin–orbit coupling a gap in r²SCAN+rVV10 is usually too narrow, so it needn't be nearer the real one than the gap without."], "caution": "Some of these results are doubtful; see the notes after them.", "values": {"electron_frohlich_coupling": null, "electron_polaron_binding_meV": null, "electron_polaron_mass_m_e": null, "hole_frohlich_coupling": null, "hole_polaron_binding_meV": null, "hole_polaron_mass_m_e": null, "mean_longitudinal_polar_phonon_meV": null}, "structure": {"cell": {"a": 13.95, "b": 4.025, "c": 11.572, "beta": 102.98}, "sites": [["Sr", "2a", 0, 0, 0], ["Bi", "2a", 0.1485, 0, 0.4674], ["Bi", "2a", 0.2497, 0, 0.8687], ["Bi", "2a", 0.4378, 0, 0.5933], ["Bi", "2a", 0.7695, 0, 0.198], ["S", "2a", 0.0708, 0, 0.6774], ["S", "2a", 0.1468, 0, 0.2313], ["S", "2a", 0.3769, 0, 0.0832], ["S", "2a", 0.5137, 0, 0.4023], ["S", "2a", 0.6483, 0, 0.9776], ["S", "2a", 0.808, 0, 0.4601], ["S", "2a", 0.8453, 0, 0.7809]], "relaxed_in": "r²SCAN+rVV10", "starting_structure": "a calculated one from the Alexandria database"}, "ground_state": {"method": "r²SCAN+rVV10", "program": "dft", "energy_above_hull_meV_per_atom": 36, "magnetic_order": "none"}, "notes_on_the_results": {"notes": ["A polar vibration is so soft that the coupling depends on small errors in the forces. The lowest polar one lies at 9 cm⁻¹, and its kinetic energy is 84% Bi and 10% S. Adding (2.5 meV)² to the square of each vibration's energy changes the coupling by more than our limit of 8%.", "ε∞ is 9.86 and ε₀ is too large to be sure of, and 1/ε∞ − 1/ε₀, as a mean over directions, is 0.0917. The longitudinal polar modes that screen most lie between 3 and 35 meV. One mean stands for them only roughly. Of all this, only ε∞ counts as a value.", "Electrons, at the zone-boundary point k = (1, 0, 0): the conductivity mass is 0.31, and α uses ⟨√m⟩² = 0.40. Summed over the polar modes, α is 1.68, and with a mean phonon of 20 meV the length √(ħ/2mω) is 21.7 Å. The polaron is bound by 34.4 meV, and its mass is 0.48. With the band's anisotropy, the coupling is taken to add to the polaron's mass as α = 2.24 would in a round band. By direction and band, the masses run from about 0.16 to 3.2 or more, so one mass stands for them only roughly. None of these numbers for the electrons counts as a value, since they rest on that soft vibration.", "Holes, at a point near k = (1, 0.25, 0): the conductivity mass is 0.72, and α uses ⟨√m⟩² = 0.74. Summed over the polar modes, α is 2.27, and with a mean phonon of 20 meV the length √(ħ/2mω) is 16.1 Å. The polaron is bound by 47.0 meV, and its mass is 1.1. Another valley at a point near k = (1, 0, −0.5), 0.10 eV further from the gap, is left out. None of these numbers for the holes counts as a value, since they rest on that soft vibration.", "The lowest vibration at Γ, at 9 cm⁻¹, is too near zero to tell whether the crystal would distort.", "In this method a strain lowers the structure's energy, so it is mechanically unstable, and these values are for it undistorted.", "With so narrow a calculated gap, ε∞ and a light band's mass can be far off, and the polarons' values with them."]}, "run_times": {"this_property": ["r²SCAN+rVV10 finite-difference Γ-point phonons with their ground state, 2 runs (12 atoms): 3.6 min (80 k-points) and 22 min (320 k-points) on 16 vCPUs.", "r²SCAN DFPT permittivity and Born charges with their ground state (12 atoms, 80 k-points, 240-point k-mesh for the density and further k-points of its own for the field's response): 4.9 min on 4 vCPUs (AMD EPYC 9R45).", "r²SCAN+rVV10 single point with band energies, 6 runs (12 atoms, 36 k-points): from 11 s (bands at 16 k-points) to 65 s (bands at 105 k-points) on 4 vCPUs, summing to 2.7 min.", "Together these used 7.4 vCPU-hours."]}}